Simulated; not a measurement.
{"formula": "VPt", "space_group": "P4/mmm", "property": "Bader charges", "method": {"name": "r²SCAN, with Bader's analysis of the density", "program": "our DFT code", "known_error": "In our tests on over 100 crystals, our DFT code's and VASP's mean charges of an element differed by 0.01 e in the median, and by about 0.3 e at most, in perchlorates, where our DFT code's match a calculation with all the electrons."}, "notes": ["A Bader charge is not an oxidation state: in a salt it's usually smaller, and in an alloy it also counts how the atoms share the space.", "Our own script averages the atoms' charges, and gives any maximum of the density on a bond between two like atoms of a non-metal or metalloid to those atoms.", "Electrons between the atoms, as in an electride, count as an atom's unless the density has a maximum there.", "The values leave out spin–orbit coupling.", "The remaining notes are on the crystal's structure and ground state.", "A real form can lie above another if it is made at high pressure or temperature. DFT can also misrank two forms, as r²SCAN puts rutile above anatase, and hcp Co above bcc.", "r²SCAN can give a metal moments that are too large, or that the real one lacks, and can choose the wrong order."], "caution": "The crystal's structure or ground state is in some doubt; see the notes after the results.", "structure": {"cell": {"a": 2.706, "c": 3.878}, "sites": [["V", "1a", 0, 0, 0], ["Pt", "1d", 0.5, 0.5, 0.5]], "relaxed_in": "r²SCAN", "starting_structure": "a measured one from the Crystallography Open Database"}, "values": {"mean_charges_e": {"V": 1.12, "Pt": -1.12}, "mean_basin_volumes_Å3": {"V": 9.8, "Pt": 18.6}}, "ground_state": {"method": "r²SCAN", "program": "our DFT code", "energy_above_hull_meV_per_atom": 41, "magnetic_order": "antiferromagnetic"}, "notes_on_the_results": {"notes": ["The remaining notes are on the crystal's structure and ground state.", "The crystal lies 41 meV per atom above another structure of this formula, one from the Materials Project in space group Pmma."]}, "run_times": {"this_property": ["Our DFT code, r²SCAN single point with Bader charges (4 atoms, 3,456 k-points, spin-polarised): 35 s on 4 vCPUs (AMD EPYC)."]}}